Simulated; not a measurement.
{"formula": "CuZnSb2", "space_group": "P-3m1", "property": "electric field gradients and quadrupole couplings", "method": {"name": "r²SCAN", "program": "dft", "known_error": "In our tests on 74 crystals, 83 quadrupole couplings of various elements lay typically 10% from the measured ones, and within 25% four times in five, though small ones can be far off."}, "notes": ["The gradients are for atoms at rest. Vzz is the tensor's principal value of largest size. A coupling is the size of eQVzz/h, for the isotope's tabulated quadrupole moment Q (Stone, IAEA, INDC(NDS)-0833, 2021).", "Spin–orbit coupling is left out, which can move the gradients at and beside Sb. In our tests it moved some heavy elements' by next to nothing, and Bi's in Bi₂Se₃ by over half."], "caution": "Some of these results are doubtful; see the notes after them.", "structure": {"cell": {"a": 4.294, "c": 5.189}, "sites": [["Cu", "1a", 0, 0, 0], ["Zn", "1b", 0, 0, 0.5], ["Sb", "2d", "1/3", "2/3", 0.2319]], "relaxed_in": "r²SCAN", "starting_structure": "a calculated one from the Alexandria database"}, "values": {"sites": {"Cu": {"Vzz_1e21_V_per_m2": -0.07, "asymmetry": 0.0, "Vzz_axis": "along c (towards a neighbouring Zn)", "isotope": "63Cu", "quadrupole_coupling_size_MHz": 0.363, "highest_NQR_line_MHz": 0.181}, "Zn": {"Vzz_1e21_V_per_m2": -1.83, "asymmetry": 0.0, "isotope": "67Zn", "quadrupole_coupling_size_MHz": 5.4, "highest_NQR_line_MHz": 1.62}, "Sb": {"Vzz_1e21_V_per_m2": 4.53, "asymmetry": 0.0, "isotope": "121Sb", "quadrupole_coupling_size_MHz": 59.5, "highest_NQR_line_MHz": 17.8}}}, "ground_state": {"method": "r²SCAN", "program": "dft", "energy_above_hull_meV_per_atom": 139, "magnetic_order": "none"}, "notes_on_the_results": {"notes": ["At Cu, a coarser mesh of k-points changes the gradient by 16%.", "By Löwdin's projections, Cu's d orbitals hold 9.73 electrons, and dxy + dx²−y² − (dxz + dyz)/2 − dz² is −0.02, with z along the axis of Vzz. These counts move charge from anions to cations, so they compare only between sites with like neighbours, and to about 0.03 electron. A positive imbalance makes Vzz more positive, but uneven p orbitals, which aren't counted, often outweigh it.", "At Zn and Sb, a coarser mesh of k-points may change the gradient by up to a quarter, or by 0.04 × 10²¹ V/m² where it is small."]}, "run_times": {"this_property": ["r²SCAN single point with electric field gradients, 2 runs (4 atoms): 9 s (5,808 k-points) and 15 s (13,122 k-points) on 16 vCPUs (AMD EPYC).", "r²SCAN single point (4 atoms, 3,159 k-points): 28 s on 4 vCPUs (Intel Xeon).", "Together these used 8.3 vCPU-minutes."]}}